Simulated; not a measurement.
{"formula": "Na2Cu(CO3)2", "space_group": "P2_1/c", "property": "orbital make-up of the electronic states", "method": {"name": "r²SCAN+U (U = 3 eV on Cu), with Löwdin's projections of the states", "program": "our DFT code", "known_error": "In our tests on eleven compounds of Cr to Ni, VASP's U, which acts on other orbitals than our DFT code's, gave the d states 1 to 9 points more of the valence edge, in one made the lowest empty state another band's, and moved the d states' centre up by up to 0.4 eV and the anion's p down by up to 0.6 in the five where those were compared, while another choice of orbitals often changes a share by 10 to 60% of itself."}, "notes": ["Our DFT code projects the states on free atoms' orbitals, made orthogonal by Löwdin's method, and our own script averages over energy, so counts and shares are approximate.", "A shell's centre is the mean energy of the middle 80% of its filled states, over all its element's atoms, and its marks are the means around their 10% and 90% points. Its count includes its share of the bonds, so a formally empty shell has one too.", "What a shell has below the lowest energy that is counted, as in the 2s bands of N, O and F, is left out, so its count can be short.", "Energies are from the valence-band top, and states are counted down to −12 eV. A shell may have gaps between its marks, so its centre is a mean and needn't be a level. Weight in a distant band can pull a mark far out, and the centre too.", "The U lowers the filled states of the shell that it acts on and raises the empty ones, so these figures depend on its size.", "The shares of the highest filled and the lowest empty state are means over any states that are degenerate with them. Those within 0.3 eV can differ, since a flatter band nearby can outweigh that state.", "The rest of the states lies in shells that aren't named, such as most elements' outer s, or in no orbital, as between the atoms. Most metals' empty p shells aren't projected on, so their neighbours' counts and shares take in part of that weight.", "The remaining notes are on the crystal's structure and ground state.", "In our tests on ten oxides and oxychlorides of divalent Cu, the gap in r²SCAN with a U missed measured ones by 0.4 eV on average, and was from 1.0 too narrow to 0.4 too wide.", "r²SCAN+U can choose the wrong magnetic order, or give one to a crystal that really has none."], "caution": "The crystal's structure or ground state is in some doubt; see the notes after the results.", "structure": {"cell": {"a": 5.64, "b": 8.079, "c": 6.152, "beta": 115.24}, "sites": [["Na", "4e", 0.3644, 0.0919, 0.6832], ["Cu", "2a", 0, 0, 0], ["C", "4e", 0.1907, 0.7326, 0.8698], ["O", "4e", 0.0247, 0.2233, 0.1201], ["O", "4e", 0.2144, 0.5762, 0.8271], ["O", "4e", 0.3736, 0.6663, 0.404]], "relaxed_in": "r²SCAN+U (U = 3 eV on Cu)", "starting_structure": "a measured one from the Crystallography Open Database"}, "values": {"filled_shells": {"Cu 3d": {"electrons_per_atom": 9.2, "centre_eV": -3.63, "lower_mark_eV": -5.8, "upper_mark_eV": -2.0}, "C 2p": {"electrons_per_atom": 1.4, "centre_eV": -6.44, "lower_mark_eV": -7.4, "upper_mark_eV": -4.6}, "O 2p": {"electrons_per_atom": 4.8, "centre_eV": -3.61, "lower_mark_eV": -7.6, "upper_mark_eV": -0.9}}, "shares_within_0.3_eV_of_the_valence_band_top_percent": {"O 2p": 85, "Cu 3d": 13, "the rest": 2}, "shares_within_0.3_eV_of_the_conduction_band_bottom_percent": {"Cu 3d": 63, "O 2p": 30, "C 2p": 2, "the rest": 5}, "shares_of_the_highest_filled_state_percent": {"O 2p": 86, "Cu 3d": 13, "the rest": 2}, "shares_of_the_lowest_empty_state_percent": {"Cu 3d": 64, "O 2p": 29, "C 2p": 4, "the rest": 4}, "other_spins_edge_below_the_valence_band_top_eV": 0.5, "other_spins_edge_above_the_conduction_band_bottom_eV": 2.8, "top_and_bottom_have_opposite_spins": true}, "ground_state": {"method": "r²SCAN+U", "program": "our DFT code", "energy_above_hull_meV_per_atom": 0, "magnetic_order": "ferromagnetic", "kind_of_order_is_decided_in_this_method": false}, "notes_on_the_results": {"notes": ["The remaining notes are on the crystal's structure and ground state.", "The magnetic order is undecided, since the lowest states are too close to rank with confidence.", "The gap depends on the order: in r²SCAN+U and on the same k-points, another state, with opposed spins and no net moment, has a gap that is 0.10 eV wider.", "The electrons with a U may settle in several states, and this is the lowest that a search found in this cell."]}, "run_times": {"this_property": ["Our DFT code, r²SCAN+U single point with density of states (22 atoms, 75 k-points, 770-point k-mesh for the density of states, spin-polarised): 72 s on 16 vCPUs (AMD EPYC)."]}}